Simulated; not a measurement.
{"formula": "Li4CuAl3O8", "space_group": "R-3m", "property": "band gap", "method": {"name": "HSE06, without phonons or spin–orbit coupling", "program": "dft", "known_error": "In our tests on nine magnetic oxides of copper, HSE06's gap was always wider than the measured one, by 1.4 eV on average."}, "notes": ["Excitations within a partly filled d shell can absorb light far below this gap.", "The remaining notes are on the crystal's structure and ground state.", "r²SCAN can choose the wrong magnetic order, or give one to a crystal that really has none."], "caution": "The crystal's structure or ground state is in some doubt; see the notes after the results.", "values": {"band_gap_eV": 2.66, "gap_type": null, "least_direct_gap_eV": null}, "structure": {"cell": {"a": 5.637, "c": 14.205}, "sites": [["Li", "3a", 0, 0, 0], ["Li", "9e", 0.5, 0, 0], ["Cu", "3b", 0, 0, 0.5], ["Al", "9d", 0.5, 0, 0.5], ["O", "6c", 0, 0, 0.239], ["O", "18h", 0.1612, 0.8388, 0.0937]], "relaxed_in": "r²SCAN", "starting_structure": "a calculated one, made by putting other elements into a structure from the Materials Project or the Crystallography Open Database and relaxing it with the learned potential PET-OMat"}, "ground_state": {"method": "r²SCAN", "program": "dft", "energy_above_hull_meV_per_atom": 9, "band_gap_eV": 1.1, "magnetic_order": "antiferromagnetic"}, "notes_on_the_results": {"notes": ["Whether the gap is direct is left open, since the calculated cell, of 32 atoms, is nearly 8 copies of a smaller one, whose bands it folds together.", "The remaining notes are on the crystal's structure and ground state.", "A non-collinear magnetic order, of which none was calculated, is likely to be lower."]}, "run_times": {"this_property": ["HSE06 single point with band energies (32 atoms, 24 k-points, bands at 8 k-points, spin-polarised): 44 s on 16 vCPUs (Intel Xeon 6975P-C)."]}}